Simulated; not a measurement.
{"material": "Ru(0001) on SrF₂(111) (fluorite structure)", "family": "metal films on oxides and halides", "design": {"metal": "Ru(0001)", "substrate": "SrF2(111)"}, "interface": "Ru(0001) on SrF₂(111) (fluorite structure)", "metal_structure": "hcp", "model": "A clean film on a clean face, at 0 K. It is strained to a common cell with at least six of its atoms to a layer, and never to a smaller one or a multiple of that, even where the two lattices match, so it usually meets the face at many different sites. The work of adhesion is the work to part them, or twice the metal's surface energy if that is less. The contact angle follows from it by the Young–Dupré equation.", "method": "r²SCAN+rVV10 with PAW at 450 eV, in the DFT code. The learned potential PET-MAD searched for the face's reconstruction and the film's placing, and DFT relaxed the lowest that it found, with the ceramic's lower half held and the film's outer layers rigid. There is no dipole correction. Each material's crystal and surface energy, and an insulator's band edges, were calculated once beforehand, and aren't among this design's timed runs.", "check_against_measurements": {"summary": "The work of adhesion was compared with published wetting, mostly read at second hand (Harding 1970, Ogino 1973, Li 1992, Gladkikh 2015, and others). Nearly all is of liquid drops, whose works were divided by 0.78, the median ratio of the liquids' measured tensions to the calculated surface energies. On 46 pairs, changes were 0.73 J/m² off, against 0.84 for predicting none, but changes of substrate alone were no better than predicting none, and Fe, Co and Ni on silica came out about 1 J/m² too low. So the least change is supported only for a change of metal. A single contact angle, fitted to all pairs, does better, at 0.60. Pairs that reacted in the laboratory were left out, though some are allowed here, such as Ti on MgO. The angle was not scored, and the height and the barrier are unchecked. Three pairs that were found later, on Y₂O₃ and BaTiO₃, were missed by 0.4 to 0.6 J/m², and leave those figures nearly as they are. Only 16 of the listed crystals were compared, so the rest are unchecked, as are films of Sb, Bi and compounds.", "properties": {"work of adhesion": {"bar": "missed, with an error in a change of 0.73 J/m² where at most 0.45 was allowed, and 73% of signs right where 80% were needed", "least_change_taken_as_resolved": "0.8 J/m²"}}, "failed": {"a work of adhesion's change between two substrates": "an error in a change of 0.68 J/m², against a bar of 0.45 and 0.60 for predicting no change"}}, "work_of_adhesion_J_per_m2": 0.58, "work_to_part_J_per_m2": 0.58, "work_to_part_before_sides_relax_J_per_m2": 0.69, "work_to_part_by_PET_MAD_J_per_m2": 0.34, "given_back_as_sides_relax_J_per_m2": {"film": 0.05, "ceramic": 0.06}, "contact_angle_degrees": 145, "metal_surface_energy_J_per_m2": 3.24, "ceramic_surface_energy_mean_of_both_faces_J_per_m2": 0.53, "first_layer_above_highest_ceramic_atom_angstrom": 2.38, "first_layer_to_nearest_ceramic_atom": {"Ru–F": {"least_angstrom": 2.38, "mean_angstrom": 2.95, "film_atoms": 9, "film_atoms_near_the_least": 3, "near_means_within_angstrom": 0.35}, "Ru–Sr": {"least_angstrom": 3.44, "mean_angstrom": 3.64, "film_atoms": 9, "film_atoms_near_the_least": 6, "near_means_within_angstrom": 0.35}}, "in_the_top_angstrom_of_a_cell_of_the_bare_face": "1 F and 1 Sr", "area_angstrom2": 57.5, "film_principal_strains": [0.0079, 0.0079], "angle_as_laid_between_film_shortest_in_plane_bond_and_face_shortest_repeat_degrees": 0.0, "k_mesh": [4, 4, 1], "electron_barrier_with_HSE06_edges_eV": 3.61, "ceramic_HSE06_gap_on_its_mesh_eV": 9.11, "barrier_range_over_the_middle_atoms_eV": 0.23, "barrier_definition": "The bulk's HSE06 conduction edge, lined up on the electrostatic potential at the slab's middle atoms, less the slab's r²SCAN+rVV10 Fermi level. The range is the span of those atoms' line-ups. That span is between single sites of a thin, relaxed slab, and isn't the mean's error. In 173 test designs the innermost atoms alone moved the mean by at most about 0.25 eV.", "bulk_HSE06_and_r2SCAN_edges_seconds_on_16_CPUs": 8, "structure_relaxed_by_PET_MAD": {"cell_angstrom": [[8.151, 0.0, 0.0], [4.075, 7.059, 0.0], [0.0, 0.0, 28.13]], "elements": ["F", "F", "F", "F", "Sr", "Sr", "Sr", "Sr", "F", "F", "F", "F", "F", "F", "F", "F", "Sr", "Sr", "Sr", "Sr", "F", "F", "F", "F", "F", "F", "F", "F", "Sr", "Sr", "Sr", "Sr", "F", "F", "F", "F", "Ru", "Ru", "Ru", "Ru", "Ru", "Ru", "Ru", "Ru", "Ru", "Ru", "Ru", "Ru", "Ru", "Ru", "Ru", "Ru", "Ru", "Ru", "Ru", "Ru", "Ru", "Ru", "Ru", "Ru", "Ru", "Ru", "Ru", "Ru", "Ru", "Ru", "Ru", "Ru", "Ru", "Ru", "Ru", "Ru"], "positions_angstrom": [[4.082, 2.352, 5.5], [6.12, 5.882, 5.5], [8.157, 2.352, 5.5], [10.195, 5.882, 5.5], [2.042, 1.176, 6.324], [4.08, 4.706, 6.324], [6.117, 1.176, 6.324], [8.155, 4.706, 6.324], [0.005, 0.001, 7.172], [2.043, 3.53, 7.172], [4.081, 0.001, 7.172], [6.118, 3.53, 7.172], [2.039, 1.176, 8.812], [4.077, 4.705, 8.812], [6.114, 1.176, 8.812], [8.152, 4.705, 8.812], [0.0, 0.0, 9.662], [2.038, 3.529, 9.662], [4.075, 0.0, 9.662], [6.113, 3.529, 9.662], [4.076, 2.354, 10.555], [6.129, 5.872, 10.542], [8.15, 2.372, 10.543], [10.17, 5.872, 10.541], [4.071, 7.055, 12.142], [2.1, 3.485, 12.226], [8.144, 7.134, 12.225], [6.041, 3.487, 12.228], [4.069, 2.348, 13.081], [6.11, 5.876, 13.001], [8.144, 2.353, 13.002], [10.181, 5.878, 12.998], [1.888, 1.089, 13.962], [4.067, 4.854, 13.957], [6.237, 1.094, 13.955], [8.148, 4.704, 13.606], [16.265, 7.816, 16.327], [14.94, 5.461, 16.337], [17.638, 10.192, 16.328], [13.604, 7.862, 16.198], [12.192, 5.414, 16.196], [14.896, 10.19, 16.328], [18.928, 7.864, 16.195], [17.591, 5.458, 16.329], [20.342, 10.221, 16.337], [16.266, 9.401, 18.373], [14.887, 7.057, 18.344], [13.531, 4.71, 18.343], [13.547, 9.379, 18.343], [12.191, 7.048, 18.24], [10.85, 4.71, 18.34], [18.987, 9.379, 18.342], [17.647, 7.056, 18.339], [16.267, 4.696, 18.402], [16.266, 7.831, 20.502], [14.907, 5.478, 20.502], [17.624, 10.184, 20.502], [13.549, 7.831, 20.502], [12.19, 5.478, 20.502], [14.907, 10.184, 20.502], [18.983, 7.831, 20.502], [17.624, 5.478, 20.502], [20.341, 10.184, 20.502], [16.266, 9.399, 22.63], [14.907, 7.046, 22.63], [13.549, 4.694, 22.63], [13.549, 9.399, 22.63], [12.19, 7.046, 22.63], [10.832, 4.694, 22.63], [18.983, 9.399, 22.63], [17.624, 7.046, 22.63], [16.266, 4.694, 22.63]]}, "structure_relaxed_by_DFT": {"cell_angstrom": [[8.151, 0.0, 0.0], [4.075, 7.059, 0.0], [0.0, 0.0, 28.13]], "elements": ["F", "F", "F", "F", "Sr", "Sr", "Sr", "Sr", "F", "F", "F", "F", "F", "F", "F", "F", "Sr", "Sr", "Sr", "Sr", "F", "F", "F", "F", "F", "F", "F", "F", "Sr", "Sr", "Sr", "Sr", "F", "F", "F", "F", "Ru", "Ru", "Ru", "Ru", "Ru", "Ru", "Ru", "Ru", "Ru", "Ru", "Ru", "Ru", "Ru", "Ru", "Ru", "Ru", "Ru", "Ru", "Ru", "Ru", "Ru", "Ru", "Ru", "Ru", "Ru", "Ru", "Ru", "Ru", "Ru", "Ru", "Ru", "Ru", "Ru", "Ru", "Ru", "Ru"], "positions_angstrom": [[4.082, 2.352, 5.5], [6.12, 5.882, 5.5], [8.157, 2.352, 5.5], [10.195, 5.882, 5.5], [2.042, 1.176, 6.324], [4.08, 4.706, 6.324], [6.117, 1.176, 6.324], [8.155, 4.706, 6.324], [0.005, 0.001, 7.172], [2.043, 3.53, 7.172], [4.081, 0.001, 7.172], [6.118, 3.53, 7.172], [2.039, 1.176, 8.812], [4.077, 4.705, 8.812], [6.114, 1.176, 8.812], [8.152, 4.705, 8.812], [0.0, 0.0, 9.662], [2.038, 3.529, 9.662], [4.075, 0.0, 9.662], [6.113, 3.529, 9.662], [4.074, 2.351, 10.504], [6.123, 5.874, 10.509], [8.149, 2.365, 10.509], [10.176, 5.875, 10.508], [4.071, 7.056, 12.11], [2.112, 3.48, 12.17], [8.145, 7.147, 12.171], [6.028, 3.481, 12.171], [4.069, 2.35, 13.052], [6.109, 5.877, 12.979], [8.144, 2.352, 12.978], [10.18, 5.878, 12.977], [1.9, 1.098, 13.917], [4.065, 4.85, 13.915], [6.232, 1.097, 13.915], [8.146, 4.702, 13.482], [16.265, 7.819, 16.326], [14.933, 5.461, 16.329], [17.633, 10.188, 16.328], [13.593, 7.854, 16.224], [12.191, 5.426, 16.223], [14.897, 10.187, 16.326], [18.939, 7.855, 16.222], [17.594, 5.46, 16.326], [20.34, 10.213, 16.329], [16.266, 9.398, 18.368], [14.9, 7.048, 18.339], [13.543, 4.698, 18.339], [13.548, 9.39, 18.339], [12.19, 7.045, 18.264], [10.838, 4.696, 18.337], [18.984, 9.39, 18.338], [17.63, 7.048, 18.337], [16.265, 4.692, 18.355], [16.269, 7.832, 20.45], [14.91, 5.479, 20.45], [17.627, 10.185, 20.45], [13.552, 7.832, 20.45], [12.193, 5.479, 20.45], [14.91, 10.185, 20.45], [18.985, 7.832, 20.45], [17.627, 5.479, 20.45], [20.344, 10.185, 20.45], [16.268, 9.4, 22.578], [14.91, 7.047, 22.578], [13.552, 4.695, 22.578], [13.552, 9.4, 22.578], [12.193, 7.047, 22.578], [10.835, 4.695, 22.578], [18.985, 9.4, 22.578], [17.627, 7.047, 22.578], [16.268, 4.695, 22.578]]}, "run_times": ["search of a film's placings with PET-MAD (72 atoms): 64 s on 16 vCPUs (AMD EPYC).", "r²SCAN+rVV10 relaxation of a slab, 5 runs (36 to 72 atoms): 31 to 161 s each on 16 vCPUs (AMD EPYC, Intel Xeon).", "r²SCAN+rVV10 levels of a slab (72 atoms): 64 s on 16 vCPUs (Intel Xeon)."]}